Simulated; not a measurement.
{"material": "amorphous SiO₂/largely crystalline HfO₂ with an oxide layer of 75% In and 25% Ca", "family": "dipole layers between amorphous silica and largely crystalline hafnia", "design": {"dopant": "Ca", "codopant": "In", "share": 75}, "added_cations_1e14_per_cm2": {"Ca": 1.81, "In": 5.44}, "method": "Learned potentials made this structure. NEP89 quenched the two films, and PET-MAD relaxed them, and then, with every mass set to 25 u, melted the middle of the stack at 5000 K, held it at 3200 K for 4.5 ps, cooled it to 1400 K in 9 ps and then to 100 K, and relaxed it. r²SCAN at 500 eV (PAW, Γ point, dipole correction) then relaxed it for up to 12 steps, towards 0.12 eV/Å. Atoms tagged 0 stayed where the potentials put them, and those tagged 2 moved as one body. The undoped stacks' and crystalline oxides' values were calculated beforehand in the DFT code, with the same PAW files. A threshold shift is the vacuum step of a blank, which is the same stack with a layer of HfO₂, less this stack's.", "check_against_measurements": "This method missed its check: for six elements, differences between mean shifts were 0.32 V off, where 0.25 was allowed and predicting no change gives 0.44. That supports a large change's direction, and not its size. The other quantities are unchecked. No measured shift was compared for Ca. No measured shift was compared for In.", "limits": "There is no silicon channel, gate metal or fixed charge, and the layer was put at the interface by hand. The potentials have no explicit long-range electrostatics. PET-MAD's energies favour large dipoles more than r²SCAN's do, so it probably exaggerates differences between layers. The slab's free faces can set its gap. The melt's height is fixed by an assumed volume for each oxide, which the added thickness mostly repeats.", "note": "This is one small glass. Its step scatters from glass to glass by 0.6 to 1.2 V, depending on the layer, so only the mean of many is a prediction. A state's shares are as the DFT code divides it among the atoms, and another division would give other shares.", "zero_of_the_shifts": "The blank only adds HfO₂ to HfO₂, which should shift nothing, yet its vacuum step lies 0.26 ± 0.05 V from that of the stack with no layer, for an unknown cause. So the zero of these shifts is unsure by about that much, and those from the blank were mostly more negative than the measured ones.", "threshold_shift_of_all_cells_V": {"mean": -0.485, "standard_error": 0.079, "cells": 127, "mean_from_the_stack_with_no_layer": -0.219}, "r2SCAN": {"vacuum_step_hafnia_less_silica_eV": -0.623, "slab_gap_eV": 2.703, "highest_filled_state_shares": {"O": 0.95, "Si": 0.0, "Hf": 0.04, "In": 0.01, "Ca": 0.0}, "lowest_empty_state_shares": {"O": 0.54, "Si": 0.03, "Hf": 0.08, "In": 0.34, "Ca": 0.01}, "threshold_shift_V": -1.301, "largest_force_left_eV_per_angstrom": 0.061, "dopants": {"Ca": {"effective_coordination_number": 5.17, "oxygen_bond_angstrom": 2.324, "share_of_its_oxygens_on_Si": 0.2, "share_of_its_oxygens_on_Hf": 0.8}, "In": {"effective_coordination_number": 4.77, "oxygen_bond_angstrom": 2.143, "share_of_its_oxygens_on_Si": 0.33, "share_of_its_oxygens_on_Hf": 0.79}}, "Si_O_Si_bridges": 42, "oxygens_on_one_Si": 12, "O_O_bonds": 0}, "structure_from_the_learned_potentials": {"cell_angstrom": [10.5, 10.5, 29.0], "elements": "O O O O O Si O Si O O O O Si O Si O Si O Si O O O O Si O Si Si Si O Si O O O Si O Si Si O Si Si O O Si O O Si O Si O O O O O O O Si Si O O O O Si O O O O O O Si O O Si O O O O Hf O Hf Hf Hf Hf O O O O O O O Hf O O O O O O Hf O Hf Hf O O O O O O Hf O O O O Hf O Hf O O O Hf O Hf O O O O Hf O O O O O Hf Hf Hf O O Hf Hf O O Hf O Hf Hf Hf In O O O Ca O In O O O Ca O In O O In In O In", "tags": "1110100010101001100111111110100100011111110100100011001110100000010000101121112222212122212111212212111121221121212122222211221222121111121121121111111111111111111", "positions_angstrom": [[6.643, 2.466, 9.852], [2.433, 7.868, 10.159], [8.855, 5.489, 12.331], [7.817, 4.798, 8.09], [8.568, 3.258, 11.266], [1.522, 1.25, 6.339], [5.402, 3.393, 7.833], [4.64, 0.647, 6.47], [5.137, 9.692, 15.85], [2.52, 8.545, 5.519], [4.485, 4.436, 9.883], [1.077, 5.396, 6.82], [4.404, 0.485, 9.548], [9.558, 6.74, 8.051], [8.636, 4.002, 6.933], [9.102, 1.363, 9.364], [2.401, 7.906, 11.838], [3.071, 0.876, 6.225], [10.462, 2.067, 8.692], [3.475, 9.046, 12.278], [0.93, 8.406, 12.396], [7.842, 6.715, 10.14], [4.483, 0.861, 13.014], [9.674, 4.459, 11.367], [0.249, 6.799, 17.386], [10.094, 8.471, 13.362], [4.808, 9.93, 12.278], [1.106, 8.886, 6.236], [8.831, 8.094, 12.329], [4.436, 5.568, 5.838], [0.708, 10.421, 5.776], [0.746, 2.555, 10.02], [4.964, 9.688, 5.836], [10.241, 6.297, 6.631], [1.336, 2.779, 5.733], [6.384, 9.591, 14.806], [5.255, 3.092, 10.469], [7.742, 0.864, 11.661], [3.196, 1.751, 13.375], [8.028, 1.906, 10.459], [4.162, 1.952, 10.163], [9.792, 5.071, 9.897], [2.011, 4.146, 6.366], [9.645, 9.92, 14.033], [1.316, 8.785, 7.863], [4.153, 4.334, 8.317], [2.382, 2.033, 12.024], [5.995, 3.208, 6.308], [0.04, 7.7, 5.853], [4.352, 5.691, 7.458], [0.545, 4.008, 12.068], [7.306, 0.454, 14.8], [7.597, 3.036, 6.203], [9.241, 5.176, 5.964], [2.984, 10.251, 9.35], [0.897, 2.451, 11.631], [7.983, 6.848, 11.781], [9.753, 3.099, 7.674], [6.61, 6.416, 12.464], [5.626, 4.54, 5.444], [3.855, 8.33, 7.758], [4.02, 8.399, 6.128], [4.667, 7.1, 5.392], [5.421, 1.825, 5.704], [1.115, 1.322, 7.884], [5.247, 10.169, 10.711], [2.792, 3.655, 7.719], [5.012, 0.698, 8.054], [2.661, 8.774, 8.78], [3.067, 4.83, 5.324], [5.549, 3.5, 11.995], [8.626, 5.834, 9.019], [1.696, 8.618, 19.408], [4.096, 7.171, 18.107], [2.229, 2.112, 23.675], [5.698, 4.836, 14.542], [3.675, 8.267, 19.731], [2.393, 6.184, 20.007], [7.479, 8.51, 23.248], [2.227, 5.924, 22.153], [0.478, 8.511, 23.251], [0.479, 3.26, 23.25], [7.479, 7.037, 21.86], [0.063, 10.009, 17.31], [0.478, 9.762, 21.666], [7.384, 9.949, 18.061], [0.479, 1.788, 21.86], [5.73, 7.365, 23.674], [0.479, 4.511, 21.668], [8.658, 1.206, 13.348], [9.226, 9.804, 23.621], [2.808, 6.494, 12.535], [2.982, 1.632, 17.066], [0.352, 3.08, 15.992], [9.227, 2.112, 23.674], [5.72, 0.939, 20.068], [3.979, 8.51, 23.251], [7.477, 1.787, 21.86], [6.893, 4.438, 13.056], [5.728, 5.923, 22.152], [9.201, 5.926, 20.038], [0.185, 1.906, 18.834], [5.761, 5.808, 20.134], [0.552, 4.448, 18.761], [2.228, 7.363, 23.676], [5.708, 8.598, 19.805], [5.727, 0.674, 22.15], [9.228, 7.363, 23.676], [3.869, 9.884, 18.318], [9.701, 8.432, 19.546], [3.976, 4.51, 21.669], [0.36, 10.205, 19.254], [7.478, 9.761, 21.664], [0.441, 6.766, 19.323], [3.976, 9.76, 21.667], [3.158, 3.281, 19.193], [2.226, 9.805, 23.624], [2.228, 0.675, 22.151], [0.479, 7.038, 21.861], [9.228, 0.675, 22.149], [5.728, 2.114, 23.675], [5.728, 4.555, 23.626], [2.693, 8.429, 15.334], [8.131, 3.273, 19.189], [7.478, 3.259, 23.251], [3.978, 1.788, 21.861], [5.68, 1.897, 17.765], [3.978, 7.036, 21.864], [7.476, 4.51, 21.667], [2.225, 4.554, 23.627], [7.371, 5.233, 19.049], [9.228, 5.924, 22.151], [7.329, 1.474, 18.893], [2.332, 1.15, 14.618], [7.955, 3.017, 13.992], [2.239, 2.977, 15.782], [4.077, 1.37, 18.887], [9.228, 4.553, 23.624], [2.165, 0.927, 20.027], [9.688, 3.328, 17.611], [5.729, 9.805, 23.624], [1.288, 3.059, 19.947], [7.739, 8.844, 19.74], [3.978, 3.259, 23.252], [5.747, 8.451, 17.537], [5.935, 9.276, 13.262], [7.368, 8.536, 15.598], [8.415, 1.771, 17.06], [6.612, 3.346, 16.232], [2.52, 5.1, 15.577], [1.464, 6.949, 15.77], [8.924, 0.34, 19.976], [7.447, 7.24, 18.282], [10.226, 7.383, 14.569], [8.721, 6.846, 16.338], [3.465, 3.218, 14.058], [4.136, 5.158, 18.997], [5.803, 4.665, 17.849], [10.378, 1.517, 12.417], [3.792, 5.361, 13.891], [3.029, 10.166, 16.226], [8.395, 4.78, 17.086], [8.788, 10.277, 16.342]]}, "structure_after_r2SCAN": {"cell_angstrom": [10.5, 10.5, 29.0], "elements": "O O O O O Si O Si O O O O Si O Si O Si O Si O O O O Si O Si Si Si O Si O O O Si O Si Si O Si Si O O Si O O Si O Si O O O O O O O Si Si O O O O Si O O O O O O Si O O Si O O O O Hf O Hf Hf Hf Hf O O O O O O O Hf O O O O O O Hf O Hf Hf O O O O O O Hf O O O O Hf O Hf O O O Hf O Hf O O O O Hf O O O O O Hf Hf Hf O O Hf Hf O O Hf O Hf Hf Hf In O O O Ca O In O O O Ca O In O O In In O In", "tags": "1110100010101001100111111110100100011111110100100011001110100000010000101121112222212122212111212212111121221121212122222211221222121111121121121111111111111111111", "positions_angstrom": [[6.678, 2.462, 9.793], [2.452, 7.832, 10.11], [8.883, 5.502, 12.301], [7.817, 4.798, 8.09], [8.576, 3.274, 11.218], [1.522, 1.25, 6.339], [5.402, 3.393, 7.833], [4.64, 0.647, 6.47], [5.144, 9.517, 15.633], [2.52, 8.545, 5.519], [4.497, 4.418, 9.878], [1.077, 5.396, 6.82], [4.4, 0.464, 9.526], [9.558, 6.74, 8.051], [8.636, 4.002, 6.933], [9.128, 1.344, 9.359], [2.426, 7.868, 11.786], [3.071, 0.876, 6.225], [10.462, 2.067, 8.692], [3.498, 9.014, 12.192], [0.954, 8.395, 12.296], [7.829, 6.715, 10.114], [4.547, 0.806, 12.874], [9.698, 4.459, 11.347], [0.219, 6.69, 17.149], [10.132, 8.44, 13.267], [4.85, 9.86, 12.163], [1.106, 8.886, 6.236], [8.851, 8.109, 12.243], [4.436, 5.568, 5.838], [0.708, 10.421, 5.776], [0.748, 2.614, 9.981], [4.964, 9.688, 5.836], [10.241, 6.297, 6.631], [1.336, 2.779, 5.733], [6.42, 9.48, 14.625], [5.292, 3.072, 10.429], [7.744, 0.867, 11.632], [3.243, 1.675, 13.234], [8.045, 1.903, 10.436], [4.202, 1.927, 10.158], [9.808, 5.083, 9.883], [2.011, 4.146, 6.366], [9.702, 9.884, 13.966], [1.316, 8.785, 7.863], [4.153, 4.334, 8.317], [2.394, 1.979, 11.909], [5.995, 3.208, 6.308], [0.04, 7.7, 5.853], [4.352, 5.691, 7.458], [0.552, 3.98, 12.064], [7.287, 0.37, 14.628], [7.597, 3.036, 6.203], [9.241, 5.176, 5.964], [2.964, 10.258, 9.34], [0.91, 2.434, 11.584], [7.993, 6.856, 11.748], [9.753, 3.099, 7.674], [6.627, 6.4, 12.423], [5.626, 4.54, 5.444], [3.855, 8.33, 7.758], [4.02, 8.399, 6.128], [4.667, 7.1, 5.392], [5.421, 1.825, 5.704], [1.115, 1.322, 7.884], [5.278, 10.095, 10.597], [2.792, 3.655, 7.719], [5.012, 0.698, 8.054], [2.661, 8.774, 8.78], [3.067, 4.83, 5.324], [5.607, 3.477, 11.945], [8.626, 5.834, 9.019], [1.706, 8.502, 19.184], [4.063, 7.052, 17.826], [2.218, 2.006, 23.391], [5.734, 4.793, 14.453], [3.672, 8.132, 19.482], [2.385, 6.051, 19.729], [7.467, 8.403, 22.964], [2.216, 5.817, 21.869], [0.467, 8.404, 22.967], [0.468, 3.153, 22.966], [7.468, 6.93, 21.576], [0.179, 9.899, 17.07], [0.466, 9.655, 21.382], [7.415, 9.797, 17.814], [0.468, 1.682, 21.577], [5.718, 7.258, 23.39], [0.468, 4.405, 21.384], [8.683, 1.179, 13.309], [9.215, 9.697, 23.338], [2.828, 6.447, 12.459], [2.957, 1.502, 16.874], [0.348, 2.929, 15.727], [9.216, 2.006, 23.39], [5.72, 0.806, 19.807], [3.968, 8.403, 22.968], [7.466, 1.681, 21.576], [6.946, 4.424, 12.993], [5.716, 5.817, 21.868], [9.181, 5.817, 19.76], [0.166, 1.802, 18.604], [5.736, 5.708, 19.851], [0.542, 4.331, 18.478], [2.217, 7.257, 23.393], [5.705, 8.478, 19.521], [5.716, 0.568, 21.866], [9.217, 7.256, 23.392], [3.846, 9.77, 18.09], [9.707, 8.325, 19.269], [3.965, 4.403, 21.385], [0.384, 10.102, 19.021], [7.466, 9.654, 21.381], [0.436, 6.657, 19.074], [3.965, 9.653, 21.383], [3.143, 3.167, 18.919], [2.214, 9.698, 23.341], [2.216, 0.568, 21.867], [0.467, 6.931, 21.578], [9.217, 0.568, 21.865], [5.717, 2.007, 23.391], [5.716, 4.449, 23.343], [2.662, 8.336, 15.067], [8.099, 3.132, 18.912], [7.467, 3.153, 22.967], [3.967, 1.681, 21.578], [5.678, 1.732, 17.512], [3.967, 6.93, 21.58], [7.465, 4.404, 21.384], [2.214, 4.448, 23.344], [7.358, 5.091, 18.802], [9.217, 5.818, 21.868], [7.327, 1.319, 18.645], [2.36, 1.057, 14.441], [7.994, 2.989, 13.92], [2.241, 2.868, 15.62], [4.071, 1.248, 18.657], [9.216, 4.446, 23.34], [2.153, 0.821, 19.76], [9.679, 3.188, 17.353], [5.717, 9.699, 23.34], [1.276, 2.968, 19.682], [7.746, 8.687, 19.495], [3.967, 3.153, 22.968], [5.747, 8.294, 17.303], [5.996, 9.176, 13.076], [7.438, 8.426, 15.354], [8.451, 1.606, 16.817], [6.596, 3.175, 16.03], [2.529, 4.987, 15.438], [1.492, 6.85, 15.599], [8.928, 0.228, 19.708], [7.446, 7.092, 18.017], [10.248, 7.298, 14.411], [8.705, 6.678, 16.089], [3.517, 3.138, 13.92], [4.114, 5.043, 18.699], [5.792, 4.524, 17.596], [10.377, 1.477, 12.312], [3.828, 5.275, 13.786], [3.001, 10.028, 16.042], [8.385, 4.632, 16.839], [8.857, 10.109, 16.152]]}, "run_times": ["melt and quench of 2 cells with the learned potential PET-MAD, 64 runs (163 atoms): 2,152 to 5,158 s each on 4 vCPUs (AMD EPYC, Intel Xeon).", "r²SCAN relaxation, 127 runs (163 atoms): 127 to 1,056 s each on 16 vCPUs (AMD EPYC, Intel Xeon).", "HSE06 single point, 4 runs (163 atoms): 449 to 488 s each on 16 vCPUs (AMD EPYC)."]}